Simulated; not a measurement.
{"material": "monolayer α-In₂Se₃ (tetrahedral In down) on Ta₂Se", "family": "contacts to monolayer semiconductors", "design": {"channel": "tetra-down-In2Se3", "contact": "Ta2Se", "face": null}, "system": "monolayer α-In₂Se₃ (tetrahedral In down) on Ta₂Se", "channel": "α-In₂Se₃ (tetrahedral In down)", "contact": "Ta₂Se", "contact_structure": "tetragonal", "contact_face": "(001)", "method": "One unstrained sheet on a slab of the contact, relaxed in r²SCAN+rVV10 by our DFT code, with 0.1 eV of Gaussian smearing, from a structure that the learned potential PET-MAD had chosen and relaxed. The free sheet's HSE06 band edges, with spin–orbit shifts from r²SCAN in VASP, are placed by the electrostatic potential at the sheet's innermost atoms. The values are the cells' weighted mean.", "check_against_measurements": {"summary": "Against published spectra of 18 monolayers on clean conductors (such as those of Bruix et al.), hole barriers were 0.20 eV off (root mean square, and 0.64 at worst), and the change from one channel to another 0.13 eV off, while three monolayer transistors' electron barriers (Xing et al. and Liu et al.) were 0.16 to 0.63 eV under the calculated ones. The change from one contact to another is much less sure: in those spectra it was 0.23 eV off, no better than predicting no change (0.20), and in devices, mostly of thicker flakes that were calculated as one sheet, it was 0.34 eV off against 0.42, a gain that rests on one laboratory's series, with only 5 of 14 large calculated changes measured at half their size or more. One more measured contact gave no result, as its relaxation didn't settle. A later comparison, with one spectrum each of MoSSe, WSSe, PtTe₂, phosphorene, arsenene and PbI₂ (such as that of Sakano et al.), was worse: their hole barriers were 0.38 eV off (0.73 for phosphorene), and a change of channel 0.41 eV, against 0.73 for predicting none. Beyond those, only the dichalcogenides of Mo and W, PtSe₂, InSe and GaSe were compared. The other properties, the metallic compounds and most of the other contacts weren't.", "properties": {"electron barrier": {"bar": "missed, with an error of 0.23 eV in a change of contact in spectra, against 0.20 for predicting no change, though it met the bar in devices and, over all the spectra, for a change of channel", "least_change_taken_as_resolved": "0.45 eV"}, "hole barrier": {"bar": "missed, with an error of 0.23 eV in a change of contact in spectra, against 0.20 for predicting no change, though it met the bar in devices and, over all the spectra, for a change of channel", "least_change_taken_as_resolved": "0.45 eV"}}, "failed": {"a barrier's change between two contacts, against spectra": "an error in a change of 0.23 eV, against a bar of 0.40 and 0.20 for predicting no change, though it beat that against devices"}}, "limits": "This is an ideal, clean and static contact to an undoped sheet, unlike a metal that is evaporated straight onto one. The free sheet's edges are moved rigidly, which leaves out the contact's screening of the gap and the mixing of their states. Barriers read from transistors can be far lower. Only pure Fe, Co and Ni have spin, and no charge density wave is looked for, though a contact's free top layer can relax into one. The sheet can shift one thin slab's work function by up to about 0.3 eV.", "notes": ["its edges are moved with the potential at its middle, so once carriers enter a band that lies on one side, the barriers can be off by about 0.3 eV"], "definitions": "The electron barrier is the sheet's conduction edge less the Fermi level, and the hole barrier the Fermi level less its valence edge. The spacing is between the two facing planes of atoms. The work of separation parts the two without letting either relax.", "free_sheet": {"structure": "α", "lattice_A": [4.028, 4.028], "ionisation_energy_eV": 5.498, "electron_affinity_eV": 3.96}, "values": {"electron_barrier_eV": 0.119, "hole_barrier_eV": 1.418, "work_function_of_slab_underside_eV": 3.766, "vacuum_level_change_on_adding_sheet_eV": 1.688, "rigid_work_of_separation_J_per_m2": 0.33, "spacing_between_outer_planes_A": 3.145}, "cells": [{"contact_thickness": "1 layer", "contact_strains": [0.0357, -0.0432], "area_A2": 112.4, "weight": 1, "values": {"electron_barrier_eV": 0.119, "hole_barrier_eV": 1.418, "work_function_of_slab_underside_eV": 3.766, "vacuum_level_change_on_adding_sheet_eV": 1.688, "rigid_work_of_separation_J_per_m2": 0.33, "spacing_between_outer_planes_A": 3.145}, "largest_force_eV_per_A": 0.013, "structure_from_learned_potential": {"cell_A": [[0.0, 6.976, 0.0], [-16.111, 0.0, 0.0], [0.0, 0.0, 31.229]], "symbols": ["Se", "In", "Se", "In", "Se", "Se", "In", "Se", "In", "Se", "Se", "In", "Se", "In", "Se", "Se", "In", "Se", "In", "Se", "Se", "In", "Se", "In", "Se", "Se", "In", "Se", "In", "Se", "Se", "In", "Se", "In", "Se", "Se", "In", "Se", "In", "Se", "Se", "Se", "Se", "Se", "Se", "Se", "Se", "Se", "Se", "Se", "Ta", "Ta", "Ta", "Ta", "Ta", "Ta", "Ta", "Ta", "Ta", "Ta", "Ta", "Ta", "Ta", "Ta", "Ta", "Ta", "Ta", "Ta", "Ta", "Ta", "Ta", "Ta", "Ta", "Ta", "Ta", "Ta", "Ta", "Ta", "Ta", "Ta", "Ta", "Ta", "Ta", "Ta", "Ta", "Ta", "Ta", "Ta", "Ta", "Ta", "Se", "Se", "Se", "Se", "Se", "Se", "Se", "Se", "Se", "Se"], "positions_A": [[-12.116, 5.211, 17.488], [-12.132, 7.535, 18.726], [-12.117, 7.578, 21.222], [-10.097, 6.414, 22.925], [-12.112, 5.252, 24.223], [-14.141, 8.699, 17.473], [-14.133, 11.016, 18.723], [-14.125, 11.064, 21.22], [-12.118, 9.904, 22.925], [-14.128, 8.74, 24.228], [-8.094, 5.21, 17.471], [-8.098, 7.526, 18.722], [-8.086, 7.575, 21.22], [-6.074, 6.414, 22.925], [-8.085, 5.252, 24.229], [-10.113, 8.699, 17.496], [-10.104, 11.026, 18.728], [-10.097, 11.067, 21.224], [-8.086, 9.906, 22.926], [-10.1, 8.739, 24.22], [-4.074, 5.21, 17.483], [-4.062, 7.531, 18.724], [-4.054, 7.577, 21.221], [-2.047, 6.418, 22.927], [-4.059, 5.252, 24.225], [-6.078, 8.699, 17.499], [-6.088, 11.026, 18.728], [-6.074, 11.067, 21.225], [-4.054, 9.904, 22.926], [-6.07, 8.739, 24.22], [-0.041, 5.21, 17.505], [-0.04, 7.54, 18.729], [-0.03, 7.58, 21.226], [1.986, 6.418, 22.927], [-0.03, 5.251, 24.218], [-2.048, 8.698, 17.476], [-2.063, 11.016, 18.724], [-2.048, 11.064, 21.221], [-0.03, 9.901, 22.924], [-2.042, 8.74, 24.228], [-12.886, 3.491, 14.232], [-9.665, 3.494, 14.235], [-6.442, 3.494, 14.236], [-3.22, 3.492, 14.232], [0.003, 3.49, 14.238], [-12.886, 0.006, 14.231], [-9.664, 0.002, 14.235], [-6.442, 0.002, 14.237], [-3.221, 0.005, 14.231], [0.002, 0.006, 14.237], [-14.503, 5.234, 13.003], [-11.279, 5.233, 12.998], [-8.056, 5.234, 12.999], [-4.834, 5.233, 12.998], [-1.609, 5.234, 13.003], [-14.501, 1.745, 12.998], [-11.276, 1.746, 12.999], [-8.056, 1.746, 13.005], [-4.837, 1.746, 13.0], [-1.612, 1.745, 12.998], [-12.889, 3.488, 11.383], [-9.666, 3.49, 11.384], [-6.445, 3.49, 11.384], [-3.222, 3.488, 11.383], [0.0, 3.487, 11.385], [-12.889, 0.001, 11.383], [-9.666, -0.0, 11.385], [-6.445, -0.001, 11.385], [-3.222, 0.001, 11.383], [-0.0, 0.002, 11.385], [-14.5, 5.232, 9.839], [-11.278, 5.232, 9.839], [-8.056, 5.232, 9.839], [-4.833, 5.232, 9.839], [-1.611, 5.232, 9.839], [-14.5, 1.744, 9.839], [-11.278, 1.744, 9.839], [-8.056, 1.744, 9.839], [-4.833, 1.744, 9.839], [-1.611, 1.744, 9.839], [-12.889, 3.488, 8.222], [-9.667, 3.488, 8.222], [-6.444, 3.488, 8.222], [-3.222, 3.488, 8.222], [0.0, 3.488, 8.222], [-12.889, 0.0, 8.222], [-9.667, 0.0, 8.222], [-6.444, 0.0, 8.222], [-3.222, 0.0, 8.222], [0.0, 0.0, 8.222], [-14.5, 5.232, 7.0], [-11.278, 5.232, 7.0], [-8.056, 5.232, 7.0], [-4.833, 5.232, 7.0], [-1.611, 5.232, 7.0], [-14.5, 1.744, 7.0], [-11.278, 1.744, 7.0], [-8.056, 1.744, 7.0], [-4.833, 1.744, 7.0], [-1.611, 1.744, 7.0]]}, "structure_after_dft": {"cell_A": [[0.0, 6.976, 0.0], [-16.111, 0.0, 0.0], [0.0, 0.0, 31.229]], "symbols": ["Se", "In", "Se", "In", "Se", "Se", "In", "Se", "In", "Se", "Se", "In", "Se", "In", "Se", "Se", "In", "Se", "In", "Se", "Se", "In", "Se", "In", "Se", "Se", "In", "Se", "In", "Se", "Se", "In", "Se", "In", "Se", "Se", "In", "Se", "In", "Se", "Se", "Se", "Se", "Se", "Se", "Se", "Se", "Se", "Se", "Se", "Ta", "Ta", "Ta", "Ta", "Ta", "Ta", "Ta", "Ta", "Ta", "Ta", "Ta", "Ta", "Ta", "Ta", "Ta", "Ta", "Ta", "Ta", "Ta", "Ta", "Ta", "Ta", "Ta", "Ta", "Ta", "Ta", "Ta", "Ta", "Ta", "Ta", "Ta", "Ta", "Ta", "Ta", "Ta", "Ta", "Ta", "Ta", "Ta", "Ta", "Se", "Se", "Se", "Se", "Se", "Se", "Se", "Se", "Se", "Se"], "positions_A": [[-12.106, 5.241, 17.427], [-12.128, 7.566, 18.668], [-12.12, 7.568, 21.176], [-10.1, 6.403, 22.858], [-12.115, 5.242, 24.171], [-14.138, 8.728, 17.41], [-14.124, 11.048, 18.665], [-14.127, 11.054, 21.174], [-12.119, 9.892, 22.859], [-14.131, 8.73, 24.174], [-8.088, 5.239, 17.405], [-8.09, 7.558, 18.664], [-8.089, 7.565, 21.173], [-6.076, 6.403, 22.858], [-8.088, 5.242, 24.175], [-10.111, 8.731, 17.438], [-10.095, 11.058, 18.671], [-10.099, 11.057, 21.178], [-8.088, 9.895, 22.86], [-10.103, 8.729, 24.168], [-4.072, 5.241, 17.424], [-4.051, 7.565, 18.668], [-4.056, 7.567, 21.176], [-2.049, 6.406, 22.86], [-4.061, 5.242, 24.171], [-6.068, 8.731, 17.44], [-6.082, 11.059, 18.671], [-6.077, 11.058, 21.179], [-4.058, 9.893, 22.859], [-6.074, 8.729, 24.168], [-0.034, 5.243, 17.445], [-0.033, 7.572, 18.672], [-0.032, 7.57, 21.18], [1.983, 6.406, 22.86], [-0.033, 5.241, 24.167], [-2.039, 8.728, 17.412], [-2.055, 11.049, 18.665], [-2.05, 11.054, 21.174], [-0.032, 9.891, 22.858], [-2.046, 8.73, 24.174], [-12.888, 3.487, 14.28], [-9.666, 3.49, 14.278], [-6.445, 3.49, 14.278], [-3.223, 3.487, 14.28], [-0.0, 3.484, 14.282], [-12.89, 0.001, 14.279], [-9.667, -0.003, 14.281], [-6.444, -0.003, 14.282], [-3.221, 0.0, 14.279], [0.0, 0.003, 14.278], [-14.5, 5.23, 13.05], [-11.278, 5.233, 13.046], [-8.056, 5.233, 13.044], [-4.833, 5.233, 13.046], [-1.611, 5.231, 13.05], [-14.5, 1.745, 13.045], [-11.278, 1.743, 13.048], [-8.056, 1.742, 13.051], [-4.834, 1.742, 13.048], [-1.611, 1.744, 13.045], [-12.889, 3.488, 11.423], [-9.667, 3.488, 11.423], [-6.445, 3.488, 11.423], [-3.223, 3.488, 11.423], [-0.0, 3.488, 11.424], [-12.89, -0.0, 11.423], [-9.667, 0.0, 11.424], [-6.445, 0.0, 11.424], [-3.222, -0.0, 11.423], [0.0, -0.0, 11.423], [-14.5, 5.232, 9.887], [-11.278, 5.232, 9.887], [-8.056, 5.232, 9.887], [-4.833, 5.232, 9.887], [-1.611, 5.232, 9.887], [-14.5, 1.744, 9.887], [-11.278, 1.744, 9.887], [-8.056, 1.744, 9.887], [-4.833, 1.744, 9.887], [-1.611, 1.744, 9.887], [-12.889, 3.488, 8.265], [-9.667, 3.488, 8.265], [-6.444, 3.488, 8.265], [-3.222, 3.488, 8.265], [0.0, 3.488, 8.265], [-12.889, 0.0, 8.265], [-9.667, 0.0, 8.265], [-6.444, 0.0, 8.265], [-3.222, 0.0, 8.265], [0.0, 0.0, 8.265], [-14.5, 5.232, 7.031], [-11.278, 5.232, 7.031], [-8.056, 5.232, 7.031], [-4.833, 5.232, 7.031], [-1.611, 5.232, 7.031], [-14.5, 1.744, 7.031], [-11.278, 1.744, 7.031], [-8.056, 1.744, 7.031], [-4.833, 1.744, 7.031], [-1.611, 1.744, 7.031]]}}], "notes_on_the_results": {"notes": ["the sheet is polar, so its ionisation energy and affinity are those of the side that faces the contact; on the free sheet's far side the vacuum level differs from that side's by +1.36 eV, in r²SCAN", "in the slab's own method the sheet's conduction edge lies at −0.05 eV from the Fermi level, so with 0.1 eV of smearing electrons enter that band and hold the Fermi level there; the electron barrier uses HSE06's edge with its spin–orbit shift, which lies at +0.17 eV from that one"]}, "run_times": ["starting structure from the learned potential PET-MAD (100 atoms): 64 s on 16 vCPUs (AMD EPYC).", "r²SCAN+rVV10 relaxation in our DFT code (100 atoms): 608 s on 60 vCPUs (Intel Xeon).", "r²SCAN+rVV10 single point in our DFT code (100 atoms): 449 s on 60 vCPUs (AMD EPYC).", "r²SCAN+rVV10 single points on the whole and its two parts in our DFT code (100 atoms): 379 s on 60 vCPUs (AMD EPYC)."]}